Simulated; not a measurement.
{"formula": "Sr2Rh3As2", "space_group": "C2/m", "property": "optical response and colour of a metal", "method": {"name": "r²SCAN", "program": "dft", "known_error": "In our tests on 21 metals, its reflectance near 633 nm missed the measured one by 4 percentage points in the median, but by 19 to 28 in copper, TiN and AuAl₂, and in an earlier test by 38 in VN."}, "notes": ["The spectrum is that of independent particles, without local fields or spin–orbit coupling. The free electrons' damping isn't calculated, but taken as 0.1 eV. The transitions between bands are smeared by 0.1 eV, and their lifetimes, which would smooth peaks and dips, are left out.", "A reflectance is a flat surface's at normal incidence, and the colour is that of its mirror reflection in daylight. They and ε are means over polarisations. The film is free-standing and has that mean ε, and the sunlight is AM1.5G. The sphere is far smaller than the wavelength, and a value for a range is a mean over photon energy.", "The lowest plasmon is taken as the first energy at which ε₁ rises through zero with an ε₂ under 2, or under 5 if that zero is sharp. The strongest peak of energy loss can lie far higher. Over 8 eV ε₁ often grazes zero, so the plasmon can be many eV wide, and another zero could have counted. Its energy hasn't been tested against measurement."], "structure": {"cell": {"a": 11.283, "b": 3.929, "c": 7.25, "beta": 114.84}, "sites": [["Sr", "4i", 0.3762, 0, 0.2387], ["Rh", "2a", 0, 0, 0], ["Rh", "4i", 0.1578, 0, 0.4187], ["As", "4i", 0.3522, 0, 0.7778]], "relaxed_in": "r²SCAN", "starting_structure": "a calculated one from the Alexandria database"}, "values": {"unscreened_plasma_energy_of_free_electrons_eV": 3.15, "least_unscreened_plasma_energy_over_polarisations_eV": 0.86, "polarisation_of_plasmon_and_onset": "in the direction in which the crystal conducts best", "lowest_plasmon_eV": 14.03, "interband_onset_eV": null, "reflectance_percent": {"450 nm": 43, "550 nm": 45, "633 nm": 48, "650 nm": 49}, "permittivity_at_633_nm": {"ε1": 1.1, "ε2": 15}, "interband_ε2": {"0.5 eV": 42, "0.75 eV": 31, "1 eV": 25, "1.25 eV": 18, "1.5 eV": 18, "2 eV": 14, "3 eV": 10, "5 eV": 5.9}, "colour_CIELAB": {"L*": 73, "a*": 1, "b*": 2, "C*": 3}, "sunlight_absorbed_by_an_opaque_piece_percent": 48, "daylight_through_a_10_nm_film_percent": 32, "width_of_hyperbolic_range_eV": 0.0, "absorption_of_a_small_sphere_in_water_um2_per_um3": {"400 to 700 nm": 19, "700 to 1350 nm": 5.9}, "mean_interband_ε2_from_800_to_2500_nm": 25}, "ground_state": {"method": "r²SCAN", "program": "dft", "energy_above_hull_meV_per_atom": 123, "magnetic_order": "none"}, "notes_on_the_results": {"notes": ["The free electrons' plasma energy is 3.15 eV (4.1 along b, 3.4 at 46° from c and 0.9 at 21° from a). The plasmon is given for light polarised in the direction in which the crystal conducts best. That polarisation's ε₁ first rises through zero at 1.87 eV, but with an ε₂ of 15 that is too damped to count as a plasmon. The lowest zero that is sharp, or has little loss, is the plasmon at 14.03 eV.", "For light polarised in the direction in which the crystal conducts best, the ε₂ of the transitions between bands is already over 1 at 0.3 eV, the lowest energy that is looked at, so no onset is given. A clear window, in which it stays under 1 just above the plasmon, is looked for only where the plasmon lies under 5 eV.", "At 633 nm, by axis, ε is −2.5 + 12i at 51° from c, 0.93 + 15i along b and 4.9 + 17i at 26° from a. Depending on the polarisation, the reflectance runs from 47 to 50%, a contrast of 3 points.", "The absorption of a small sphere of it in water has no strong, clear peak between 0.5 and 5 eV, but rises to 59 μm² per μm³ by 5 eV. The sphere's plasmon needs ε₁ near −3.5 and a small ε₂.", "From 2.36 eV to 8 eV, the highest that is looked at, ε₁ is negative for one polarisation and positive for another, and that is the widest of several such stretches. But to count as hyperbolic it has to be larger in size than ε₂ in both, and no such range is 0.05 eV wide. Within that stretch it comes nearest at 4.24 eV, where ε is −2.9 + 6.2i along b and 2.3 + 4.7i at 17° from a."]}, "run_times": {"this_property": ["r²SCAN single point with independent-particle optics (7 atoms, 432 k-points, 216-point k-mesh for the optics, 120 bands, k·p interpolation between the k-points): 2.6 min on 4 vCPUs (Intel Xeon)."]}}